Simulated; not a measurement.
{"material": "amorphous Y₃₉Hf₃₁Al₃₀ oxide", "nominal_atomic_percent": {"Al": 11.3, "Hf": 11.68, "O": 62.34, "Y": 14.69}, "how_its_cells_were_made": "The learned potential PET-MAD-S 1.6 cooled 6 melts of about 100 atoms (starting temperature 3900 to 4500 K) at 86 to 99 K/ps, with its pressure corrected to DFT's, to 45% of their starting temperature, and then to 300 K in a few ps. VASP, in r²SCAN+rVV10 without spin, then relaxed each glass's atoms and volume at 0 K. Springs kept the hot anions from pairing. So fast a quench leaves more disorder than a real glass has, and the composition may really crystallise or unmix.", "cell": "Number 5 of 6. One cell's values scatter about the glass's.", "atoms_in_the_cell": {"Al": 11, "Hf": 12, "O": 63, "Y": 15}, "structure": {"method": "A learned potential's quench, last relaxed in r²SCAN+rVV10 by our DFT code.", "cubic_cell_side_angstrom": 10.912, "positions_angstrom": {"Al": [[0.26, 2.36, 6.32], [1.44, 1.71, 3.92], [0.88, 7.88, 1.53], [2.08, 4.78, 5.51], [0.88, 10.56, 1.7], [7.91, 8.65, 6.13], [1.82, 6.42, 8.27], [3.1, 10.45, 5.17], [10.5, 4.21, 9.69], [0.35, 8.99, 9.92], [5.01, 8.06, 4.9]], "Hf": [[7.61, 2.8, 6.11], [1.63, 1.18, 9.34], [9.51, 7.29, 4.05], [5.84, 6.81, 10.83], [8.38, 9.67, 1.18], [8.02, 6.08, 7.72], [7.95, 8.92, 9.03], [5.42, 0.81, 9.85], [2.92, 4.61, 10.25], [4.35, 2.89, 4.28], [6.4, 1.19, 1.7], [7.39, 4.24, 2.7]], "O": [[4.37, 0.26, 0.71], [7.24, 5.19, 0.81], [2.1, 6.08, 6.61], [3.6, 0.3, 8.91], [7.47, 10.73, 2.84], [0.25, 1.04, 5.15], [9.51, 2.46, 6.98], [8.76, 5.59, 3.08], [7.94, 2.5, 1.89], [6.85, 7.94, 7.57], [8.4, 6.9, 5.8], [5.64, 2.18, 5.68], [6.86, 10.74, 0.32], [6.45, 5.85, 9.05], [8.99, 4.74, 8.96], [8.04, 3.43, 4.41], [3.48, 5.94, 8.77], [9.96, 10.88, 1.74], [4.82, 6.4, 4.48], [1.59, 2.02, 7.49], [4.28, 7.83, 6.51], [5.41, 4.07, 3.06], [6.87, 4.58, 6.81], [7.91, 0.84, 5.5], [0.05, 2.34, 2.81], [0.46, 10.52, 8.77], [4.59, 5.24, 0.26], [8.74, 8.16, 2.36], [4.68, 8.33, 10.17], [10.84, 2.44, 9.56], [8.82, 9.85, 7.38], [8.25, 1.96, 10.03], [5.65, 2.33, 8.53], [0.79, 3.65, 5.25], [0.05, 6.6, 2.54], [3.95, 9.28, 4.03], [9.29, 7.51, 8.45], [2.62, 3.0, 3.25], [10.24, 4.33, 0.57], [9.25, 9.19, 4.96], [1.07, 5.11, 9.28], [4.44, 10.67, 6.35], [3.63, 3.93, 5.96], [1.18, 1.07, 0.45], [0.65, 9.11, 2.83], [2.05, 0.44, 2.77], [10.74, 7.65, 0.11], [1.79, 9.49, 5.74], [7.62, 7.97, 10.85], [2.25, 5.55, 3.94], [9.4, 9.89, 10.19], [1.19, 8.02, 8.59], [2.95, 1.32, 5.06], [3.02, 2.67, 9.97], [2.24, 4.44, 1.17], [5.64, 2.43, 0.31], [1.52, 9.42, 0.41], [5.02, 1.31, 3.15], [6.52, 8.91, 5.09], [6.39, 10.34, 8.72], [2.56, 7.44, 1.94], [0.14, 7.29, 5.29], [5.3, 7.47, 1.75]], "Y": [[0.01, 8.9, 6.81], [6.07, 0.09, 4.77], [3.98, 5.78, 2.45], [9.96, 2.09, 0.81], [0.68, 4.46, 2.73], [9.33, 0.88, 8.57], [9.17, 6.37, 0.94], [3.87, 9.06, 1.21], [1.93, 7.78, 4.26], [3.07, 1.93, 1.33], [9.45, 0.26, 4.04], [3.91, 1.83, 7.16], [4.58, 9.18, 8.08], [4.73, 5.75, 6.86], [6.94, 3.73, 9.9]]}}, "density": {"method": "The volume that VASP's r²SCAN+rVV10 gave after the learned potential's quench.", "known_error": "It was 4% from the measured density (root mean square) in 45 oxide glasses and dense films.", "g_per_cm3": 6.11}, "thermal_conductivity": {"method": "Calculated by the harmonic theory of Allen and Feldman, in r²SCAN+rVV10 without spin, by our plane-wave PAW DFT code. That relaxed the cell's atoms again at its volume, to 0.003 eV/Å, and found its force constants by perturbation theory, at 500 eV and Γ. They were interpolated to 4×4×4 wavevectors, with the long-ranged forces of the Born charges. A mode's diffusivity sums its couplings to the others by the heat flux, and we gave that sum's delta function a Gaussian's standard deviation of 1.2 meV, which is four spacings of the lower half of the modes. The modes have Bose–Einstein statistics, and the structure is frozen at every temperature. Anharmonicity, the long free paths of sound waves, any electrons' heat and a film's interfaces are left out.", "known_error": "It usually reads low, and it failed its check on films. For about 55 bulk oxide glasses at room temperature, it gave a median 0.8 of the measured value, and 0.65 to 1.1 for eight in ten. About a quarter of those were measured as diffusivities, which we multiplied by our own heat capacities. For 19 oxide and nitride films the median was 0.8 too, but that range was 0.5 to 1.6, and it predicted the changes between one laboratory's films no better than assuming none. In–Zn and In–Ga–Zn oxides read 0.45 to 0.75, and no oxide of Hf or Zr could be checked. Other temperatures are nearly unchecked, and the cold values can be much lower still, as Si₃N₄'s was at 100 K.", "at_300_k_w_per_m_k": 0.867, "along_x_y_and_z_at_300_k_w_per_m_k": [0.78, 0.919, 0.902], "by_temperature_w_per_m_k": {"100 K": 0.428, "150 K": 0.595, "200 K": 0.717, "250 K": 0.805, "300 K": 0.867, "400 K": 0.944, "500 K": 0.987, "600 K": 1.01}}, "dielectric_response": {"method": "Perturbation theory in r²SCAN+rVV10 by our DFT code, on a shifted 2×2×2 mesh, with the ions' part from the harmonic modes at Γ. One soft mode can dominate that part in a cell.", "known_error": "These weren't themselves checked against measurements. In 356 oxide cells both constants were a median 2% above those of a method in VASP, whose static constant erred by about 25% against measured oxides. That one was 1.6 to 1.8 times too high for five of nine films with much La or Zr, and only 0.4 to 0.6 of the four highest measured constants, those of Nb₂O₅, SrTa₂O₆, LaLuO₃ and a bismuth borate.", "electronic_dielectric_constant": 3.75, "static_dielectric_constant": 16.5, "mean_born_charges_e": {"Al": 2.82, "Hf": 4.76, "O": -2.29, "Y": 3.75}}, "run_times": ["r²SCAN+rVV10 relaxation, perturbation theory with a field and Allen–Feldman sums in our DFT code (101 atoms): 638 s on 16 vCPUs (AMD EPYC)."]}